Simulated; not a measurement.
{"formula": "Nb5Pt3", "space_group": "Cmmm", "property": "Bader charges", "method": {"name": "r²SCAN, with Bader's analysis of the density", "program": "our DFT code", "known_error": "In our tests on over 100 crystals, our DFT code's and VASP's mean charges of an element differed by 0.01 e in the median, and by about 0.3 e at most, in perchlorates, where our DFT code's match a calculation with all the electrons."}, "notes": ["Sites are numbered by element in the order of the structure's list, and are given only where an element's atoms differ by 0.05 e or more.", "A Bader charge is not an oxidation state: in a salt it's usually smaller, and in an alloy it also counts how the atoms share the space.", "Our own script averages the atoms' charges, and gives any maximum of the density on a bond between two like atoms of a non-metal or metalloid to those atoms.", "Electrons between the atoms, as in an electride, count as an atom's unless the density has a maximum there.", "The values leave out spin–orbit coupling."], "values": {"mean_charges_e": {"Nb": 0.82, "Pt": -1.36}, "charges_of_unlike_sites_e": {"Nb1": 0.88, "Nb2": 0.62, "Nb3": 0.98, "Pt1": -1.18, "Pt2": -1.45}, "mean_basin_volumes_Å3": {"Nb": 14.7, "Pt": 20.4}}, "structure": {"cell": {"a": 7, "b": 8.813, "c": 4.359}, "sites": [["Nb", "2a", 0, 0, 0], ["Nb", "4e", 0.25, 0.25, 0], ["Nb", "4j", 0, 0.2832, 0.5], ["Pt", "2b", 0.5, 0, 0], ["Pt", "4h", 0.225, 0, 0.5]], "relaxed_in": "r²SCAN", "starting_structure": "a calculated one from the Alexandria database"}, "ground_state": {"method": "r²SCAN", "program": "our DFT code", "energy_above_hull_meV_per_atom": 75, "magnetic_order": "none"}, "run_times": {"this_property": ["Our DFT code, r²SCAN single point with Bader charges (8 atoms, 686 k-points): 33 s on 4 vCPUs (AMD EPYC)."]}}